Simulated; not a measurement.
{"formula": "TiPt8", "space_group": "I4/mmm", "property": "electron–phonon coupling and superconductivity", "method": {"name": "Harmonic phonons and their coupling to the electrons by linear response in r²SCAN, without spin–orbit coupling, and then the isotropic Eliashberg equations, with an assumed μ* of 0.13, the conventional value (arXiv:cond-mat/9604124), which we take at the phonons' root mean square energy", "program": "dft", "known_error": "In our tests on 39 superconductors it gave 0.3 to 5.5 times the measured transition temperature, and typically 1.3 times, on 20 its λ was typically 1.5 times the value inferred from experiment, and a few metals that hardly superconduct, or don't, got transitions of up to 12 K."}, "notes": ["The mesh of phonons stands for a supercell 12 Å wide. The electrons' smearing of 0.4 eV, with which the phonons were calculated, can hide a weak charge-density wave. For the sums over the Fermi surface, the phonons and their coupling were interpolated onto a much denser mesh.", "The anisotropic transition temperature is from equations that let the gap vary over the Fermi surface, and follow the density of states away from the Fermi level.", "Spin–orbit coupling is left out, which may matter with Pt.", "A transition temperature of zero means that none was found down to 0.1 K."], "caution": "Some of these results are doubtful; see the notes after them.", "structure": {"cell": {"a": 8.354, "c": 3.908}, "sites": [["Ti", "2a", 0, 0, 0], ["Pt", "8h", 0.3382, 0.3382, 0], ["Pt", "8i", 0.329, 0, 0]], "relaxed_in": "r²SCAN", "starting_structure": "a measured one from the Crystallography Open Database"}, "values": {"electron_phonon_coupling_lambda": 0.36, "lambda_by_the_element_that_moves": {"Ti": 0.02, "Pt": 0.34}, "three_lowest_branches_share_of_lambda_percent": 22, "most_strongly_coupled_share_of_the_zone_that_gives_half_of_lambda_percent": 45, "superconducting_temperature_K": 0.0, "superconducting_temperature_at_other_mu_star_K": {"0.10": 0.29, "0.16": 0}, "superconducting_temperature_anisotropic_K": 0.13, "sommerfeld_coefficient_with_phonon_enhancement_mJ_per_K2_per_mol_of_formula_units": 28, "states_of_both_spins_at_fermi_level_per_eV_per_atom": 0.96, "plasma_energy_eV": 6.0, "root_mean_square_fermi_speed_1e6_m_per_s": 0.46, "coupling_weighted_logarithmic_mean_phonon_energy_meV": 13, "coupling_weighted_root_mean_square_phonon_energy_meV": 14, "lambda_times_mean_square_phonon_energy_meV2": 75, "phonon_energy_below_which_half_of_lambda_lies_meV": 13, "highest_phonon_energy_meV": 29}, "ground_state": {"method": "r²SCAN", "program": "dft", "energy_above_hull_meV_per_atom": 0, "magnetic_order": "none"}, "notes_on_the_results": {"notes": ["With an eighth of the points on the mesh for the Fermi surface, λ comes out within 1%. The full mesh's density of states is within 3% of the converged one. The phonons' own mesh wasn't refined. The phonons were calculated directly at none of the wavevectors that would double the primitive cell, so an instability there could be missed."]}, "run_times": {"this_property": ["r²SCAN single point, 2 runs (9 atoms): 3 s (81 k-points) and 12 s (648 k-points) on 4 vCPUs.", "r²SCAN relaxation (9 atoms, 320 k-points, 4 steps): 15 s on 4 vCPUs (Intel Xeon Platinum 8375C).", "r²SCAN DFPT electron–phonon coupling with its ground state, Boltzmann resistivity and Eliashberg equations (9 atoms, 9×9×9 k-mesh, 3×3×3 q-mesh, 22×22×22 fine k- and q-mesh): 96 min on 60 vCPUs (Intel Xeon).", "Together these used 96 vCPU-hours."]}}